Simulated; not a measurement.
{"formula": "MgCdGe2As4", "space_group": "I-4", "property": "dielectric response", "method": {"name": "r²SCAN perturbation theory for the field, and r²SCAN+rVV10 finite displacements for the vibrations, at 0 K", "program": "dft", "known_error": "In our tests against measurements, in r²SCAN, electronic permittivities of main-group and closed-shell compounds were typically 4% too high (65 crystals), and static ones under 20 were 4% off (85, mostly measured at room temperature)."}, "notes": ["In our tests on crystals that have gaps under 1.5 eV and no Pb or Bi, the electronic permittivity was up to 40% off.", "The indices and the reflectance, at normal incidence, hold well below the gap and above the vibrations, and the polarisability is by Clausius and Mossotti's relation. A single permittivity is a mean over directions, and the single index and the reflectance follow from the mean electronic permittivity. The principal indices are listed lowest first, and the birefringence is their spread.", "Tensors have x along a and y in the plane of a and b, and a Born tensor is that of the atom at its site's listed position, with a row for each direction of the field. An element's sites are numbered in the structure's order.", "The listed frequencies are harmonic, at Γ and transverse, with each degenerate set given once. Stability away from Γ wasn't calculated.", "The static permittivity is for a cell that keeps its shape, so it leaves out any part from a piezoelectric strain."], "caution": "Some of these results are doubtful; see the notes after them.", "values": {"static_permittivity": 13.8, "electronic_permittivity": 11.7, "ionic_permittivity": 2.1, "refractive_index": 3.42, "principal_refractive_indices": [3.386, 3.386, 3.477], "birefringence": 0.092, "reflectance_below_the_gap": 0.299, "electronic_polarisability_Å3_per_formula_unit": 36.7, "static_permittivity_tensor": [[13.7, 0, 0], [0, 13.7, 0], [0, 0, 13.9]], "electronic_permittivity_tensor": [[11.5, 0, 0], [0, 11.5, 0], [0, 0, 12.1]], "born_charges_e": [{"site": "Mg", "mean": 1.88, "tensor": [[2.06, 0.22, 0], [-0.22, 2.06, 0], [0, 0, 1.53]]}, {"site": "Cd", "mean": 2.08, "tensor": [[2.25, -0.14, 0], [0.14, 2.25, 0], [0, 0, 1.73]]}, {"site": "Ge1", "mean": 2.08, "tensor": [[1.97, -0.29, 0], [0.29, 1.97, 0], [0, 0, 2.31]]}, {"site": "Ge2", "mean": 2.04, "tensor": [[2.08, 0.66, 0], [-0.66, 2.08, 0], [0, 0, 1.97]]}, {"site": "As", "mean": -2.02, "tensor": [[-2.03, -0.09, 0.15], [0.14, -2.15, 0.06], [-0.02, 0.17, -1.89]]}], "infrared_active_frequencies_cm-1": [57, 72, 103, 111, 174, 195, 249, 250, 265, 266, 290, 299], "permittivity_that_each_adds": [0.1, 0.0, 0.01, 0.03, 0.32, 0.19, 0.09, 0.1, 0.28, 0.14, 0.16, 0.67], "other_optical_frequencies_cm-1": [179, 191, 206], "highest_polar_longitudinal_frequency_cm-1": 314}, "structure": {"cell": {"a": 5.949, "c": 11.142}, "sites": [["Mg", "2a", 0, 0, 0], ["Cd", "2c", 0, 0.5, 0.25], ["Ge", "2b", 0, 0, 0.5], ["Ge", "2d", 0, 0.5, 0.75], ["As", "8g", 0.2232, 0.2532, 0.6232]], "relaxed_in": "r²SCAN+rVV10", "starting_structure": "a calculated one from the Open Quantum Materials Database"}, "ground_state": {"method": "r²SCAN+rVV10", "program": "dft", "energy_above_hull_meV_per_atom": 6, "magnetic_order": "none"}, "notes_on_the_results": {"notes": ["The least direct gap is only 0.78 eV in r²SCAN, whose gaps are usually too narrow, so the electronic permittivity and the figures that follow from it may be too large. In our tests r²SCAN's ε∞ was 7% above measurement in GaAs, but 29% in Cu₂O, whose band edge has d states.", "Of the 2.10 that the ions add to the mean permittivity, 0.67 comes from the vibration at 299 cm⁻¹ (kinetic energy 67% Mg and 27% As), 0.32 from that at 174 cm⁻¹ (43% As, 38% Cd and 15% Ge) and 0.28 from that at 265 cm⁻¹ (50% Ge and 47% As). The polar vibrations' mean frequency, weighted by what each adds and taken over inverse squares, is 228 cm⁻¹. That leaves out those under 72 cm⁻¹, which together add only 0.10.", "The lowest optical vibration's kinetic energy is 47% As, 35% Cd and 10% Ge, and the highest one's 67% Mg and 27% As.", "The remaining notes are on the crystal's structure and ground state.", "At its size, the gap in r²SCAN+rVV10 is typically 20 to 40% too narrow, by our tests, and can be under half the real one."]}, "run_times": {"this_property": ["r²SCAN+rVV10 finite-difference Γ-point phonons with their ground state (8 atoms, 200 k-points): 8.7 min on 4 vCPUs (Intel Xeon 6975P-C).", "r²SCAN DFPT permittivity and Born charges with their ground state (8 atoms, 200 k-points, further k-points of its own for the field's response): 5.0 min on 4 vCPUs (Intel Xeon 6975P-C).", "Together these used 55 vCPU-minutes."]}}